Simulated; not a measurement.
{"film": "amorphous Ge₂As₃Se₅", "guest": "Sb", "method": "Plane-wave PAW DFT in our DFT code, at Γ, in fixed periodic cells with one added atom of the guest. Many starts were proposed by a learned potential, and r²SCAN found every structure here, with a cutoff of 330 eV, coarse grids and a held total spin. Energies are single points at those structures, with a free spin and the program's search for lower electronic states, in r²SCAN, r²SCAN+rVV10 and PBEsol at 570 eV, and in HSE06 and DD-PBE0 at 510 eV. (The cutoffs are smooth, and the program's warnings quote their upper ends, 10% higher.) Another method may prefer another site, spin or path than r²SCAN's. DD-PBE0 is PBE0 with 1/ε∞ of exact exchange, here 0.14. A full shell with a wide gap was tested for a magnetic state only in r²SCAN. There is no spin–orbit coupling, and no thermal or zero-point term. A cell's highest filled and lowest empty Kohn–Sham levels are given where they lie at the guest, shifted for its images, which can put them outside the gap.", "cells": "The film is modelled by 6 periodic cells, with no surface, which were chosen from 10 for a low energy and a wide gap. First a learned NEP potential quenched them from the melt at a median rate of about 0.5 K/ps under 0.3 GPa, and the learned PET-MAD-S 1.6 annealed those. r²SCAN, in an earlier build of our DFT code, then aged each by keeping whichever of over 100 local disturbances lowered it, and r²SCAN+rVV10 relaxed it to zero stress. This record uses 2 of them.", "check_against_measurements": "We found no measured energy of solution or charge level to check these against. In As₂Se₃, cells with Cu, Ag or Au are stablest at −1 at mid-gap, while tracers of all three drift as about +1 in the real glass. In HSE06, +1 lies under 0.1 eV higher (4% of the gap or less). The guest's Bader charge is nearly the same at both, so the glass holds the two further electrons. Ten ions' bonds in silica, two silicate glasses and As₂Se₃ were a mean of 3.7% from those in X-ray absorption, and mostly too long, which missed our mark of 3%. The measured ions have compensating charges nearby, which these lack, and six are in a glass of another composition.", "known_errors": "Cells scatter by a median 0.14 eV, and in 10 trials another seed's first search moved the stablest energy by a mean of 0.15 eV (each about 6% of a typical one), and at worst by 0.65 eV. In cells four times as large, 9 energies at charge +1 moved by a mean of 0.02 eV (about 1%), 16 at +2 by 0.10 eV (2%), and 10 at higher charges by 0.25 eV (5%), and at worst by 0.53 eV. About a tenth of charged sites have a potential that is centred away from the guest, and can be further off. VASP's r²SCAN, at the same structures, differed from 21 energies of solution by a mean of 0.04 eV (1.5%). A search twice as hard found a site over 0.1 eV lower for 16 of 81 charges, and ended that much higher for 3. Real films have rarer and deeper sites, and other defects, than a few small cells do, and their density may differ.", "film_alone": {"atoms_in_a_cell": {"As": 30, "Ge": 20, "Se": 50}, "density_g_per_cm3": 4.48, "r²SCAN_permittivity_at_Γ_as_a_median_of_three_cells": {"static": 9.21, "optical": 6.99}, "gap_at_Γ_eV": {"r²SCAN": 1.32, "r²SCAN+rVV10": 1.31, "PBEsol": 1.06, "HSE06": 1.78, "DD-PBE0": 1.85}, "flaws_summed_over_these_cells": {"As with 4 bonds": 1, "Ge with 3 bonds": 2, "Ge with 2 bonds": 2, "Se with 3 bonds": 3, "Se with 1 bonds": 2}}, "definitions": "An energy of solution is that of moving one atom from its own crystal (rhombohedral Sb, relaxed in each semilocal method on a dense mesh), or from the vacuum, to the lowest site found in a cell. Any electrons go to or from the middle of that method's gap. A real contact sets another Fermi level, and each eV higher adds the charge × 1 eV, so a negative energy needn't mean that the metal dissolves. A charge is the whole cell's, and needn't be the guest's oxidation state. Its images are corrected by Kumagai and Oba's scheme. Charges from −1 to +5 were tried. A learned potential relaxed over 100 starts in a cell, in its voids and its bonds, and at each charge r²SCAN relaxed the lowest few and some others. The guest replaces no atom, so a slow reaction with the film could end lower. A charge has values only if r²SCAN leaves no loose electron, hole or spin in the film in at least half of the cells, though the film's own bonds may take up or give a pair of electrons. A level under 0 or over the gap lies in a band. Two of the film's atoms count as bonded up to 0.33 Å over their covalent radii's sum, unless both are Si, Ge, B or P and they share two or more N, O or C neighbours. A bond is listed as broken or made only if their distance also changes by over 0.5 Å, and a metal's contacts with metals, Si or Ge aren't listed.", "stablest_charge_at_mid-gap": {"r²SCAN": "−1", "r²SCAN+rVV10": "−1", "PBEsol": "−1", "HSE06": "−1", "DD-PBE0": "−1"}, "its_mean_energy_of_solution_eV": {"from_its_crystal": {"r²SCAN": -0.03, "r²SCAN+rVV10": -0.19, "PBEsol": -0.21}, "from_the_free_atom": {"r²SCAN": -2.57, "r²SCAN+rVV10": -2.98, "PBEsol": -3.31, "HSE06": -2.42, "DD-PBE0": -2.5}}, "references'_moments_μB": {"the_free_atom": 3.0}, "mean_charge_levels_over_the_valence_edge_eV": {"r²SCAN": {"+5/+3": -0.75, "+3/+1": -0.19, "+1/−1": 0.47}, "r²SCAN+rVV10": {"+5/+3": -0.75, "+3/+1": -0.2, "+1/−1": 0.46}, "PBEsol": {"+5/+3": -0.74, "+3/+1": -0.2, "+1/−1": 0.38}, "HSE06": {"+5/+3": -0.54, "+3/+1": 0.09, "+1/−1": 0.75}, "DD-PBE0": {"+5/+3": -0.45, "+3/+1": 0.14, "+1/−1": 0.75}}, "methods_agree_on": {"the_stablest_charge": true, "the_sign_from_its_crystal": true, "the_sign_from_the_free_atom": true}, "by_charge": {"−1": {"mean_from_its_crystal_eV": {"r²SCAN": -0.03, "r²SCAN+rVV10": -0.19, "PBEsol": -0.21}, "mean_from_the_free_atom_eV": {"r²SCAN": -2.57, "r²SCAN+rVV10": -2.98, "PBEsol": -3.31, "HSE06": -2.42, "DD-PBE0": -2.5}, "r²SCAN_lowest_sites": {"cell 1": {"from_its_crystal_eV": -0.01, "charge_correction_in_that_eV": 0.1, "film's_bonds_changed": {"broken": {"As–Se": 2, "As–As": 1, "Ge–Se": 2}, "made": {"As–Se": 2, "Ge–Se": 1}}, "neighbours_Å": "Ge 2.65, Se 2.66, As 2.67", "guest's_Bader_charge_e": 0.61, "cell's_moment_μB": 0, "atoms_within_3.6_Å_of_the_guest_xyz": "Ge -1.39 2.13 -0.74; Se -2.54 -0.77 -0.23; As 0.08 1.12 2.42; Se 2.40 -1.58 1.81; As 2.00 2.56 -1.08; Se 0.37 -1.06 -3.26; Se -0.49 -3.44 0.13"}, "cell 2": {"from_its_crystal_eV": -0.05, "charge_correction_in_that_eV": 0.12, "film's_bonds_changed": {"broken": {"As–Se": 1, "Se–Se": 1}, "made": {"As–Se": 1}}, "neighbours_Å": "Se 2.57, As 2.65, Se 2.66", "guest's_Bader_charge_e": 0.74, "cell's_moment_μB": 0, "atoms_within_3.6_Å_of_the_guest_xyz": "Se 1.03 1.01 -2.12; As -1.80 -0.34 -1.91; Se 1.69 -2.05 0.00; Se -2.65 1.70 -0.90; Ge 3.02 -0.74 1.44; As 0.38 3.29 -1.23"}}}, "+1": {"mean_from_its_crystal_eV": {"r²SCAN": 0.34, "r²SCAN+rVV10": 0.19, "PBEsol": 0.08}, "mean_from_the_free_atom_eV": {"r²SCAN": -2.2, "r²SCAN+rVV10": -2.6, "PBEsol": -3.02, "HSE06": -2.14, "DD-PBE0": -2.16}, "r²SCAN_lowest_sites": {"cell 1": {"from_its_crystal_eV": 0.25, "charge_correction_in_that_eV": 0.12, "film's_bonds_changed": {"broken": {"Ge–Se": 1}, "made": {"As–Se": 1}}, "neighbours_Å": "Se 2.58, Ge 2.70, As 2.70, Se 3.17", "guest's_Bader_charge_e": 0.65, "cell's_moment_μB": 0, "atoms_within_3.6_Å_of_the_guest_xyz": "Se -2.14 -1.34 0.53; Ge 0.75 0.64 2.52; As 1.39 -2.28 -0.41; Se 3.01 0.89 -0.44"}, "cell 2": {"from_its_crystal_eV": 0.43, "charge_correction_in_that_eV": 0.13, "film's_bonds_changed": {"broken": {"As–Se": 3, "As–As": 1, "Ge–Se": 2}, "made": {"As–Ge": 2, "As–Se": 2, "Ge–Se": 1}}, "neighbours_Å": "Se 2.61, Se 2.61, As 2.73", "guest's_Bader_charge_e": 0.83, "cell's_moment_μB": 0, "atoms_within_3.6_Å_of_the_guest_xyz": "Se -0.86 -2.39 0.59; Se 2.19 -0.96 1.04; As -0.78 1.43 2.19; Se -3.16 0.40 -0.08; As -0.35 -1.49 -2.98"}}}, "+3": {"mean_from_its_crystal_eV": {"r²SCAN": 2.04, "r²SCAN+rVV10": 1.89, "PBEsol": 1.53}, "mean_from_the_free_atom_eV": {"r²SCAN": -0.5, "r²SCAN+rVV10": -0.9, "PBEsol": -1.57, "HSE06": -0.54, "DD-PBE0": -0.6}, "r²SCAN_lowest_sites": {"cell 1": {"from_its_crystal_eV": 1.63, "charge_correction_in_that_eV": 1.09, "film's_bonds_changed": {"broken": {"Ge–Se": 3}, "made": {"Ge–Se": 2}}, "neighbours_Å": "Se 2.58, Se 2.64, Se 2.65", "guest's_Bader_charge_e": 0.96, "cell's_moment_μB": 0, "atoms_within_3.6_Å_of_the_guest_xyz": "Se -0.58 2.46 0.53; Se -1.60 -0.50 2.04; Se 2.17 -0.33 1.49; Se -2.42 1.08 -2.08; Se 0.27 -3.51 0.29; Ge 2.33 -0.16 -2.68"}, "cell 2": {"from_its_crystal_eV": 2.45, "charge_correction_in_that_eV": 1.1, "film's_bonds_changed": {"broken": {"As–As": 1, "As–Se": 1, "Ge–Se": 1}, "made": {"As–Se": 1, "As–Ge": 1, "Ge–Se": 1}}, "neighbours_Å": "Se 2.65, Se 2.76, As 2.76, Se 3.19", "guest's_Bader_charge_e": 0.91, "cell's_moment_μB": 0, "atoms_within_3.6_Å_of_the_guest_xyz": "Se 2.13 -1.08 1.13; Se -0.94 -2.44 0.86; As -0.78 1.17 2.37; Se -3.17 0.34 0.11; As -0.43 -1.77 -2.63; Se 2.26 0.43 -2.37; As -1.21 -1.25 3.09"}}}, "+5": {"mean_from_its_crystal_eV": {"r²SCAN": 4.87, "r²SCAN+rVV10": 4.7, "PBEsol": 4.07}, "mean_from_the_free_atom_eV": {"r²SCAN": 2.32, "r²SCAN+rVV10": 1.91, "PBEsol": 0.97, "HSE06": 2.32, "DD-PBE0": 2.15}, "r²SCAN_lowest_sites": {"cell 1": {"from_its_crystal_eV": 4.48, "charge_correction_in_that_eV": 2.81, "film's_bonds_changed": {"broken": {"As–As": 1}, "made": {"As–Se": 3}}, "neighbours_Å": "Se 2.58, Se 2.78, Se 2.81, Se 3.10, Ge 3.12", "guest's_Bader_charge_e": 0.98, "cell's_moment_μB": 0, "atoms_within_3.6_Å_of_the_guest_xyz": "Se 0.77 2.26 0.96; Se -1.65 0.86 -2.06; Se 1.75 0.63 -2.11; Se 2.17 -1.63 1.51; Ge -1.87 0.31 2.48"}, "cell 2": {"from_its_crystal_eV": 5.25, "charge_correction_in_that_eV": 2.88, "film's_bonds_changed": {"broken": {"As–Se": 1, "Ge–Se": 1}, "made": {"As–Se": 1, "Ge–Se": 2}}, "neighbours_Å": "Se 2.58, Se 2.67, Se 2.68", "guest's_Bader_charge_e": 0.96, "cell's_moment_μB": 0, "atoms_within_3.6_Å_of_the_guest_xyz": "Se -1.25 1.79 1.38; Se 2.43 1.11 -0.05; Se -0.24 0.96 -2.49; Se 1.48 -3.03 1.23; As 0.94 -0.43 3.44"}}}}, "charges_with_no_value": {"0": "In r²SCAN much of the spin lies in the film, away from the guest, in most or all of the cells.", "+2": "In r²SCAN a hole lies in the film, or in a new bond between its anions, in most or all of the cells.", "+4": "In r²SCAN a hole lies in the film, or in a new bond between its anions, in most or all of the cells."}, "doubts": ["Some of these results are doubtful; see the notes after them."], "notes_on_the_results": {"doubts": ["No lower charge than the stablest was tried.", "At charge −1 in cell 1, the guest binds to or undoes a flaw of the cell's own (As with 4 bonds, Ge with 2 bonds, Se with 1 bonds), which may hold some of the charge, and may be rarer in a real film.", "At charge +1 in cell 1, the guest binds to or undoes a flaw of the cell's own (Se with 1 bonds), which may hold some of the charge, and may be rarer in a real film.", "At charge +1 in cell 2, the guest binds to or undoes a flaw of the cell's own (Ge with 3 bonds, Se with 1 bonds, Se with 3 bonds), which may hold some of the charge, and may be rarer in a real film.", "At charge +3 in cell 1, the guest binds to or undoes a flaw of the cell's own (Se with 1 bonds, Se with 3 bonds), which may hold some of the charge, and may be rarer in a real film.", "At charge +3 in cell 2, the guest binds to or undoes a flaw of the cell's own (Ge with 3 bonds, Se with 1 bonds, Se with 3 bonds), which may hold some of the charge, and may be rarer in a real film.", "At charge +5 in cell 1, the guest binds to or undoes a flaw of the cell's own (Ge with 3 bonds, Se with 1 bonds), which may hold some of the charge, and may be rarer in a real film.", "At charge +5 in cell 2, the guest binds to or undoes a flaw of the cell's own (Ge with 3 bonds, Se with 1 bonds, Se with 3 bonds), which may hold some of the charge, and may be rarer in a real film."]}, "run_times": ["the guest's starting places, by geometry alone, 2 runs: 9 to 11 s each on 4 vCPUs (AMD EPYC 9755).", "relaxations with a learned potential, and not DFT, 28 runs (101 atoms): 3 to 44 s each on one shared H100.", "relaxations at each charge, in r²SCAN at the searches' cutoff, in our DFT code, 2 runs (101 atoms): 265 to 327 s each on one H100.", "single points in r²SCAN, then r²SCAN+rVV10, then PBEsol, with the search for lower states, in our DFT code, 10 runs (100 to 101 atoms): 223 to 940 s each on 8 vCPUs (AMD EPYC, AMD EPYC 9755, Intel Xeon).", "single points in HSE06, then DD-PBE0, with the search for lower states, in our DFT code, 2 runs (100 atoms): 1,172 to 3,849 s each on 16 vCPUs (AMD EPYC, Intel Xeon).", "single points in HSE06, then DD-PBE0, with the search for lower states, in our DFT code, 8 runs (101 atoms): 45 to 57 s each on one H100.", "relaxations of the film with the guest taken out, in r²SCAN at the searches' cutoff, in our DFT code, 2 runs (100 atoms): 1,429 to 1,788 s each on 4 vCPUs (AMD EPYC 9755).", "single points in r²SCAN, with the search for lower states, in our DFT code, 2 runs (100 atoms): 379 to 419 s each on 8 vCPUs (AMD EPYC 9755).", "the free atom in r²SCAN, in our DFT code (1 atoms): 38 s on 8 vCPUs (AMD EPYC).", "the free atom in r²SCAN+rVV10, in our DFT code (1 atoms): 64 s on 8 vCPUs (AMD EPYC).", "the free atom in PBEsol, in our DFT code (1 atoms): 25 s on 8 vCPUs (AMD EPYC).", "the free atom in HSE06, in our DFT code (1 atoms): 30 s on 8 vCPUs (AMD EPYC).", "the free atom in DD-PBE0, in our DFT code (1 atoms): 47 s on 8 vCPUs (AMD EPYC 9755).", "the guest's own crystal, relaxed in r²SCAN, in our DFT code (2 atoms): 23 s on 8 vCPUs (AMD EPYC).", "the guest's own crystal, relaxed in r²SCAN+rVV10, in our DFT code (2 atoms): 21 s on 8 vCPUs (AMD EPYC).", "the guest's own crystal, relaxed in PBEsol, in our DFT code (2 atoms): 15 s on 8 vCPUs (AMD EPYC)."]}